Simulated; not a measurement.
{"formula": "Zr2CSb", "space_group": "R-3m", "property": "optical response and colour of a metal", "method": {"name": "r²SCAN", "program": "dft", "known_error": "In our tests on 21 metals, its reflectance near 633 nm missed the measured one by 4 percentage points in the median, but by 19 to 28 in copper, TiN and AuAl₂, and in an earlier test by 38 in VN."}, "notes": ["The spectrum is that of independent particles, without local fields or spin–orbit coupling. The free electrons' damping isn't calculated, but taken as 0.1 eV. The transitions between bands are smeared by 0.1 eV, and their lifetimes, which would smooth peaks and dips, are left out.", "A reflectance is a flat surface's at normal incidence, and the colour is that of its mirror reflection in daylight. They and ε are means over polarisations. The film is free-standing and has that mean ε, and the sunlight is AM1.5G. The sphere is far smaller than the wavelength, and a value for a range is a mean over photon energy. The dip is the lowest clear local minimum from 390 to 750 nm, and its place is only rough.", "The lowest plasmon is taken as the first energy at which ε₁ rises through zero with an ε₂ under 2, or under 5 if that zero is sharp. The strongest peak of energy loss can lie far higher. Over 8 eV ε₁ often grazes zero, so the plasmon can be many eV wide, and another zero could have counted. Its energy hasn't been tested against measurement."], "structure": {"cell": {"a": 3.472, "c": 21.004}, "sites": [["Zr", "6c", 0, 0, 0.2764], ["C", "3a", 0, 0, 0], ["Sb", "3b", 0, 0, 0.5]], "relaxed_in": "r²SCAN", "starting_structure": "a calculated one from the Alexandria database"}, "values": {"unscreened_plasma_energy_of_free_electrons_eV": 4.83, "least_unscreened_plasma_energy_over_polarisations_eV": 3.14, "polarisation_of_plasmon_and_onset": "across c", "lowest_plasmon_eV": 18.03, "interband_onset_eV": null, "reflectance_percent": {"450 nm": 38, "550 nm": 55, "633 nm": 52, "650 nm": 52}, "permittivity_at_633_nm": {"ε1": 2.5, "ε2": 17}, "dip_in_reflectance": {"wavelength_nm": 440, "reflectance_percent": 38}, "interband_ε2": {"0.5 eV": 48, "0.75 eV": 41, "1 eV": 35, "1.25 eV": 19, "1.5 eV": 14, "2 eV": 17, "3 eV": 12, "5 eV": 11}, "colour_CIELAB": {"L*": 77, "a*": -3, "b*": 14, "C*": 14}, "sunlight_absorbed_by_an_opaque_piece_percent": 43, "daylight_through_a_10_nm_film_percent": 29, "width_of_hyperbolic_range_eV": 0.0, "absorption_of_a_small_sphere_in_water_um2_per_um3": {"400 to 700 nm": 17, "700 to 1350 nm": 6.0}, "mean_interband_ε2_from_800_to_2500_nm": 31}, "ground_state": {"method": "r²SCAN", "program": "dft", "energy_above_hull_meV_per_atom": 84, "magnetic_order": "none"}, "notes_on_the_results": {"notes": ["The free electrons' plasma energy is 4.83 eV (5.5 across c and 3.1 along c). The plasmon is given for light polarised across c, where the crystal conducts best. That polarisation's ε₁ first rises through zero at 2.52 eV, but with an ε₂ of 9.3 that is too damped to count as a plasmon. The lowest zero that is sharp, or has little loss, is the plasmon at 18.03 eV.", "Up to 8 eV, the mean ε₂ of the transitions between bands has local peaks of 18 at 2.1 eV and 14 at 3.4 eV. For light polarised across c, the ε₂ of the transitions between bands is already over 1 at 0.3 eV, the lowest energy that is looked at, so no onset is given. A clear window, in which it stays under 1 just above the plasmon, is looked for only where the plasmon lies under 5 eV.", "At 633 nm, by axis, ε is −3.2 + 16i across c and 14 + 19i along c. Depending on the polarisation, it reflects 55% across c and 48% along c, a contrast of 7 points.", "Between 0.5 and 5 eV, a small sphere of it in water absorbs with its most prominent peak at 2.44 eV, where its cross-section for each volume is 23 μm² per μm³ and ε is −1.2 + 9.3i for the polarisation that absorbs most. By 5 eV that cross-section has risen further, to 50. The sphere's plasmon needs ε₁ near −3.5 and a small ε₂.", "From 1.29 eV to 2.31 eV, ε₁ is negative for one polarisation and positive for another, and that is the widest of several such stretches. But to count as hyperbolic it has to be larger in size than ε₂ in both, and no such range is 0.05 eV wide. Within that stretch it comes nearest at 1.52 eV, where ε is −8.9 + 15i across c and 7.7 + 13i along c.", "The remaining notes are on the crystal's structure and ground state.", "Another structure of this formula, one from Alexandria in space group P6_3/mmc, lies 70 meV per atom below the crystal."]}, "run_times": {"this_property": ["r²SCAN single point with independent-particle optics (4 atoms, 800 k-points, 56 bands, k·p interpolation between the k-points): 66 s on 4 vCPUs (Intel Xeon)."]}}